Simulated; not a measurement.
{"film": "amorphous In–Ga–Zn oxide (In:Ga:Zn = 1:3:6)", "defect": "an oxygen vacancy", "method": "Plane-wave PAW DFT in VASP 6.6.1, with the potentials In_d, Ga_d_GW, Zn, O and H, at 450 eV, in a periodic amorphous cell of about 72 metal atoms, made self-consistent at the one k-point (¼, ¼, ¼). Each run begins with a rough one in PBEsol, which in a charged cell gives a BRMIX warning, as it starts from neutral atoms. Every run is a single point at a structure that r²SCAN relaxed in our DFT code, in a cell that a learned potential had quenched. A defect's structure is a minimum from a search about one site. It needn't be the lowest there, nor its charge the stable one. The cell has one defect for about 100 O, and a uniform background cancels any charge. Its O are matched to the perfect film's by the least movement, which also names any vacant site, and a distance from the defect is from the nearest of that site and its H. r²SCAN and LAK are meta-GGAs, and HSE06 is a screened hybrid. A hyperfine coupling, as ESR or ENDOR sees it, is between the cell's one unpaired electron and a nucleus, with the atoms at rest, scalar relativity and no spin–orbit coupling. It has an isotropic (Fermi contact) part and a dipolar one, and its principal values include both. The core's polarisation is included for O, and left out for the metals. The nuclear g-factors are 5.586 for ¹H, −0.758 for ¹⁷O, 1.231 for ¹¹⁵In, 1.344 for ⁶⁹Ga and 0.350 for ⁶⁷Zn, from PySCF's table. An atom's spin is that within its own sphere, so the atoms' spins add up to less than one, and H's small sphere holds only about 37% of a neutral H atom's. The spread is the share of the atoms over which the spin lies, by the participation ratio of their spins' sizes. The pattern's standard deviation is that in field of all the ESR lines together, resolved splittings included, from the couplings of all the cell's In, Ga and H, taken as those isotopes, over all directions, at a g of 2 and in a much greater field. It isn't one line's width, and where one nucleus gives most of it, ESR may see separate lines. In, Ga and Zn count as bonded to O within 2.65, 2.35 and 2.5 Å, and to H within 2.45, 2.2 and 2.25, and H to O within 1.3.", "film's_making": "The film is modelled by 8 cubic, periodic and stoichiometric cells of 154 atoms, with no surface and no hydrogen of their own. A learned potential cooled each from a melt, at 10 K/ps from 1,900 to 700 K, at no pressure. r²SCAN relaxed the cells to zero pressure, though a cube keeps a shear stress of about 1 GPa, and aged them: it put a vacancy (neutral, and +2) or a proton at each O, or a hydride beside each metal atom, relaxed, undid that and relaxed again, and kept any form that was over 0.04 eV lower with no O–O or metal–metal bond. A wider search can still find lower ones. A sputtered or ALD film isn't made so, and its structure may differ.", "known_errors": "Such a form is almost never the stable one, and many sites have none. Of about 2,100, 99% lay over the mean of the two neighbouring charges in HSE06, and a neutral H atom by 1.7 to 3.2 eV. In eight small radicals in r²SCAN, each element's largest principal values were on average within 3% of those of PySCF with all electrons. In another, whose spin lies in a p orbital of O, r²SCAN's isotropic part there was 50% too large, and HSE06's 4%. At a Zn with spin in its d shell, the core's term that is left out can exceed the isotropic coupling. In six defects' cells in r²SCAN, four k-points moved the largest isotropic coupling by at most 3%, though in three the gap closed, so a larger cell, which wasn't tried, might not hold the electron so. LAK's and HSE06's values are at r²SCAN's structure, and would differ at their own. No second code has repeated a film.", "lab_check": "Against the largest principal values at ten nuclei, of interstitial Zn in ZnSe, H in CaF₂, muonium in MgO and the radicals ZnH, GaO and InO, HSE06's median miss was 5%, with eight within 30%, which passes our bars of 15% and three quarters. r²SCAN's was 5%, and LAK's 6%. But the only Ga and In among them, in GaO and InO, were 46 and 68% too small in HSE06, 30 and 44% in r²SCAN, and 10 and 12% in LAK. We found no measured coupling of a vacancy, or in a film.", "series": "Hyperfine couplings: oxygen vacancies in amorphous In–Ga–Zn oxide (In:Ga:Zn = 1:3:6)", "cell": {"name": "cell 6, site 73", "atoms_with_no_defect": "In7 Ga21 Zn42 O84", "side_Å": 12.43, "film's_density_g/cm³": 5.44}, "charge": "+1", "metals_about_the_vacant_site_in_the_perfect_film": "Ga2Zn2", "atoms_within_4_Å_of_the_defect_or_described_below,_by_their_numbers_in_this_cell,_xyz_in_Å": "the vacant site: 0.00 0.00 0.00; Ga 16: 1.76 -0.07 -0.57; O 97: -1.37 0.35 -1.91; Zn 42: -0.85 1.95 -1.06; Zn 58: -0.59 -0.03 2.35; Ga 15: -1.69 -1.39 -1.50; O 82: 2.35 -1.80 -0.29; O 114: -0.07 -2.18 -2.10; O 142: 2.82 1.15 0.30; O 116: 1.23 -0.06 2.81; O 84: -2.35 0.56 2.12; O 138: 2.18 0.33 -2.41; O 146: 1.07 2.83 -1.37; O 139: -1.75 2.83 0.43; O 112: -0.73 -1.94 2.68; O 105: -2.67 -2.13 -0.22; Ga 26: 1.26 -3.07 -1.10; Zn 49: 0.93 -0.90 -3.30; Ga 19: 2.28 2.90 0.08; Zn 50: 3.02 0.57 2.16; Zn 53: -2.12 -2.73 1.51; Zn 59: 1.26 -2.06 3.07; Zn 54: 3.91 -2.16 1.04; In 6: 0.27 4.83 -1.99; Zn 47: -1.92 0.02 -3.79", "about_this_form": ["A wider search in r²SCAN has since found a lower form at this site and charge."], "electrons": "one more than O²⁻, OH⁻, H⁻ and H₂ need", "spin's_spread": {"r²SCAN": 0.034, "LAK": 0.035, "HSE06": 0.03}, "atom_with_the_most_spin_in_its_sphere": {"r²SCAN": "Ga 16", "LAK": "Ga 16", "HSE06": "Ga 16"}, "nuclei,_which_are_any_H_and_the_atoms_with_the_most_spin_or_contact_density": [{"nucleus": "⁶⁹Ga of atom 16", "neighbours": "O at 1.84, 1.85 and 1.93 Å; nearest metal Zn at 2.97 Å", "from_the_defect_Å": 1.85, "in_the_perfect_film": "O at 1.82, 1.83, 1.87 and 1.90 Å; nearest metal Ga at 3.05 Å", "moved_from_there_Å": 0.05, "spin_in_s,_p_and_d": {"r²SCAN": "0.127 0.113 0.004", "LAK": "0.133 0.111 0.003", "HSE06": "0.131 0.115 0.007"}, "isotropic_coupling_MHz": {"r²SCAN": 2491, "LAK": 2627, "HSE06": 2535}, "principal_values_MHz": {"r²SCAN": [2418, 2420, 2636], "LAK": [2550, 2551, 2782], "HSE06": [2459, 2460, 2686]}}, {"nucleus": "¹⁷O of atom 142", "neighbours_(and_how_many_O_each_metal_has)": "Ga at 1.84 Å (3 O), Ga at 1.85 Å (4 O), Zn at 1.96 Å (4 O)", "from_the_defect_Å": 3.06, "in_the_perfect_film": "Ga at 1.82 Å (4 O), Ga at 1.84 Å (4 O), Zn at 1.97 Å (4 O)", "moved_from_there_Å": 0.04, "spin_in_s,_p_and_d": {"r²SCAN": "0.005 0.068 0.000", "LAK": "0.005 0.071 0.000", "HSE06": "0.005 0.067 0.000"}, "isotropic_coupling_MHz": {"r²SCAN": -40.0, "LAK": -42.3, "HSE06": -39.9}, "principal_values_MHz": {"r²SCAN": [-25.9, -26.1, -68.0], "LAK": [-28.8, -28.9, -69.4], "HSE06": [-25.8, -26.1, -67.8]}}, {"nucleus": "¹⁷O of atom 82", "neighbours_(and_how_many_O_each_metal_has)": "Ga at 1.85 Å (3 O), Ga at 1.86 Å (4 O), Zn at 2.08 Å (4 O)", "from_the_defect_Å": 2.98, "in_the_perfect_film": "Ga at 1.83 Å (4 O), Ga at 1.86 Å (4 O), Zn at 2.07 Å (4 O)", "moved_from_there_Å": 0.03, "spin_in_s,_p_and_d": {"r²SCAN": "0.006 0.059 0.000", "LAK": "0.006 0.064 0.000", "HSE06": "0.006 0.058 0.000"}, "isotropic_coupling_MHz": {"r²SCAN": -55.7, "LAK": -57.2, "HSE06": -54.5}, "principal_values_MHz": {"r²SCAN": [-43.2, -43.9, -80.1], "LAK": [-44.9, -45.3, -81.3], "HSE06": [-41.8, -42.8, -79.0]}}, {"nucleus": "⁶⁷Zn of atom 42", "neighbours": "O at 1.88, 1.95, 1.99 and 2.14 Å; nearest metal Zn at 2.82 Å", "from_the_defect_Å": 2.38, "in_the_perfect_film": "O at 1.92, 1.97, 2.03, 2.16 and 2.33 Å; nearest metal Zn at 2.82 Å", "moved_from_there_Å": 0.05, "spin_in_s,_p_and_d": {"r²SCAN": "0.001 0.001 0.007", "LAK": "0.000 0.001 0.008", "HSE06": "0.001 0.002 0.006"}, "isotropic_coupling_MHz": {"r²SCAN": 2.6, "LAK": -1.6, "HSE06": 4.5}, "principal_values_MHz": {"r²SCAN": [0.5, 2.0, 5.3], "LAK": [1.3, -2.3, -3.8], "HSE06": [2.6, 3.8, 7.2]}}, {"nucleus": "⁶⁷Zn of atom 54", "neighbours": "O at 1.97, 1.97, 1.99 and 2.08 Å; nearest metal Zn at 3.09 Å", "from_the_defect_Å": 4.59, "in_the_perfect_film": "O at 1.96, 1.97, 1.99 and 2.07 Å; nearest metal Zn at 3.09 Å", "moved_from_there_Å": 0.01, "spin_in_s,_p_and_d": {"r²SCAN": "0.002 0.001 0.002", "LAK": "0.001 0.001 0.002", "HSE06": "0.002 0.001 0.001"}, "isotropic_coupling_MHz": {"r²SCAN": 7.8, "LAK": 6.4, "HSE06": 6.8}, "principal_values_MHz": {"r²SCAN": [7.1, 7.6, 8.8], "LAK": [5.6, 6.1, 7.4], "HSE06": [6.2, 6.5, 7.6]}}, {"nucleus": "⁶⁷Zn of atom 47", "neighbours": "O at 1.90, 1.93, 1.99 and 2.06 Å; nearest metal Ga at 2.71 Å", "from_the_defect_Å": 4.25, "in_the_perfect_film": "O at 1.94, 1.95, 1.95 and 1.95 Å; nearest metal Ga at 2.96 Å", "moved_from_there_Å": 0.18, "spin_in_s,_p_and_d": {"r²SCAN": "0.001 0.002 0.002", "LAK": "0.001 0.002 0.002", "HSE06": "0.001 0.001 0.001"}, "isotropic_coupling_MHz": {"r²SCAN": 6.0, "LAK": 5.5, "HSE06": 5.1}, "principal_values_MHz": {"r²SCAN": [5.3, 5.7, 6.9], "LAK": [4.8, 5.1, 6.5], "HSE06": [4.6, 4.8, 5.9]}}, {"nucleus": "¹¹⁵In of atom 6", "neighbours": "O at 2.11, 2.13, 2.14, 2.15 and 2.24 Å; nearest metal Zn at 3.23 Å", "from_the_defect_Å": 5.23, "in_the_perfect_film": "O at 2.12, 2.12, 2.12, 2.16 and 2.23 Å; nearest metal Ga at 3.24 Å", "moved_from_there_Å": 0.02, "spin_in_s,_p_and_d": {"r²SCAN": "0.001 0.000 0.000", "LAK": "0.001 0.000 0.000", "HSE06": "0.001 0.000 0.000"}, "isotropic_coupling_MHz": {"r²SCAN": 24.7, "LAK": 17.6, "HSE06": 21.8}, "principal_values_MHz": {"r²SCAN": [23.9, 24.1, 26.2], "LAK": [16.8, 17.0, 19.1], "HSE06": [20.9, 21.1, 23.4]}}], "ESR_pattern's_standard_deviation_mT": {"whole": {"r²SCAN": 99.6, "LAK": 105.1, "HSE06": 101.4}, "without_the_nucleus_that_adds_most": {"r²SCAN": 3.0, "LAK": 2.2, "HSE06": 2.5}}, "run_times": ["r²SCAN single point with spin, and hyperfine couplings, in VASP (153 atoms): 1,457 s on 16 vCPUs (AMD EPYC).", "LAK single point with spin, and hyperfine couplings, in VASP (153 atoms): 2,338 s on 16 vCPUs (AMD EPYC).", "HSE06 single point with spin, and hyperfine couplings, in VASP (153 atoms): 4,137 s on 32 vCPUs (AMD EPYC)."]}